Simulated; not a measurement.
{"film": "amorphous In–Ga oxide (In:Ga = 2:1)", "defect": "an oxygen vacancy", "method": "Plane-wave PAW DFT in VASP 6.6.1, with the potentials In_d, Ga_d_GW, Zn, O and H, at 450 eV, in a periodic amorphous cell of about 72 metal atoms, made self-consistent at the one k-point (¼, ¼, ¼). Each run begins with a rough one in PBEsol, which in a charged cell gives a BRMIX warning, as it starts from neutral atoms. Every run is a single point at a structure that r²SCAN relaxed in our DFT code, in a cell that a learned potential had quenched. A defect's structure is a minimum from a search about one site. It needn't be the lowest there, nor its charge the stable one. The cell has one defect for about 100 O, and a uniform background cancels any charge. Its O are matched to the perfect film's by the least movement, which also names any vacant site, and a distance from the defect is from the nearest of that site and its H. r²SCAN and LAK are meta-GGAs, and HSE06 is a screened hybrid. A shift is a core electron's binding energy, as XPS sees it, less its element's mean in the perfect cell. An initial-state shift has no hole, and is that of the depth of r²SCAN's 1s level, for the metals too. A shift with the hole comes from the cost in total energy of taking an electron from one atom's O 1s, In 3d, Ga 2p or Zn 2p shell and out of the cell, while the valence electrons relax, without spin, and the atoms and the other core electrons are held. That cost less the 1s level's depth is set against its mean over eight O, or two atoms of that metal, drawn at random from the perfect cell, and the difference is added to the initial-state shift. A defect's cell is aligned with the perfect one on the levels of the half of the atoms that lie furthest from the defect. The atoms described are any hydroxyl's O, the nearest metal to any H on metal and, where electrons are trapped, the nearby metal or pair of metals whose spheres gain most s electrons in r²SCAN. Beside an H, those must also match the metals that hold the electrons in our DFT code. If that leaves no O or no metal, the most changed one is added, which is that within 4 Å whose 1s level the defect moves most, up or down. In, Ga and Zn count as bonded to O within 2.65, 2.35 and 2.5 Å, and to H within 2.45, 2.2 and 2.25, and H to O within 1.3.", "film's_making": "The film is modelled by 8 cubic, periodic and stoichiometric cells of 180 atoms, with no surface and no hydrogen of their own. A learned potential cooled each from a melt, at 10 K/ps from 1,900 to 700 K, at no pressure. r²SCAN relaxed the cells to zero pressure, though a cube keeps a shear stress of about 1 GPa, and aged them: it put a vacancy (neutral, and +2) or a proton at each O, or a hydride beside each metal atom, relaxed, undid that and relaxed again, and kept any form that was over 0.04 eV lower with no O–O or metal–metal bond. A wider search can still find lower ones. A sputtered or ALD film isn't made so, and its structure may differ.", "known_errors": "An initial-state shift can have the wrong sign beside a defect: in our first 450 or so defects, r²SCAN's hole added 0.4 to 1.0 eV at a hydroxyl, and took 0.3 to 1.0 eV from a metal with trapped electrons, 0.2 ± 0.1 from a hydride's metal and 0.1 ± 0.2 from an O beside a vacancy. Beside a charged defect that was alone, with no free carriers, the shifts would be roughly 0.2 eV higher for each positive charge and lower for each negative one, which can be 100% of them, and that isn't added. The few drawn atoms leave the zero of the shifts with a hole unsure by about 0.04 eV, or 8% of a shift of 0.5 eV. In five defects' cells, a cutoff of 600 eV or four k-points moved r²SCAN's shifts by at most 0.01 eV, or 2% of their mean size. Between gases, such shifts were within about 5% of those of PySCF with all electrons, though each metal had only two or three gases. No larger cell was tried, and no second code has repeated a film.", "lab_check": "Against hydroxyls' measured O 1s shifts in eight crystalline hydroxides and oxyhydroxides, r²SCAN's were 14% (0.16 eV) off on average, mostly too small, which passes our bar of 25%. LAK's and HSE06's were 12% off. In amorphous InGaZnO₄, ZnGa₂O₄ and ZnAl₂O₄, seven separations of O 1s from a metal's line, less the same in that metal's own oxide, were 92% (0.23 eV) off in r²SCAN, which misses that bar, though the sources themselves scatter by 0.1 to 0.3 eV. The shifts of metal–metal bonds in GaSe and InSe had the right sign and were 33% too small, but are too few for a test. No shift at a vacancy or a hydride was checked.", "series": "XPS shifts: oxygen vacancies in amorphous In–Ga oxide (In:Ga = 2:1)", "cell": {"name": "cell 7, site 147", "atoms_with_no_defect": "In48 Ga24 O108", "side_Å": 13.21, "film's_density_g/cm³": 6.44}, "charge": "0", "metals_about_the_vacant_site_in_the_perfect_film": "In2Ga", "atoms_within_4_Å_of_the_defect_or_described_below,_by_their_numbers_in_this_cell,_xyz_in_Å": "the vacant site: 0.00 0.00 0.00; Ga 48: -0.93 1.23 0.65; In 6: -0.07 0.44 -1.81; In 10: 1.51 -1.26 1.38; O 120: -1.45 -0.02 2.02; O 116: -0.40 -2.32 1.00; O 144: 2.24 1.05 -1.30; O 78: 1.81 -2.06 -0.57; O 118: 0.34 2.63 1.00; O 176: -0.73 -1.50 -2.39; O 153: 1.87 0.58 2.23; In 12: -0.14 -2.84 -0.97; Ga 55: -2.17 -1.70 1.31; O 130: -0.25 2.59 -1.89; In 4: 2.45 1.96 0.74; O 99: -3.28 -0.69 0.14; O 174: -2.53 2.20 0.73; O 141: -1.64 1.00 -3.41; O 96: 0.99 0.76 -3.75", "about_this_form": ["In r²SCAN this form's highest filled level lies 0.3 to 0.7 eV under the conduction edge. "], "atoms": [{"line": "O 1s of atom 78", "is": "the most changed O within 4 Å", "neighbours_(and_how_many_O_each_metal_has)": "Ga at 1.93 Å (5 O), In at 2.13 Å (5 O), In at 2.14 Å (5 O)", "from_the_defect_Å": 2.8, "in_the_perfect_film": "Ga at 1.92 Å (5 O), In at 2.12 Å (6 O), In at 2.17 Å (5 O)", "moved_from_there_Å": 0.26, "initial-state_shift_in_r²SCAN_eV": -0.14, "of_which_the_change_from_the_perfect_film_eV": 0.41, "shift_with_the_hole_eV": {"r²SCAN": -0.27, "LAK": -0.27, "HSE06": -0.29}}, {"line": "In 3d of atom 6", "is": "a metal with a share of the trapped electrons", "neighbours": "O at 2.13, 2.16, 2.23, 2.31 and 2.45 Å; nearest metal Ga at 2.72 Å", "from_the_defect_Å": 1.86, "in_the_perfect_film": "O at 2.08, 2.10, 2.13, 2.15, 2.28 and 2.38 Å; nearest metal In at 3.16 Å", "moved_from_there_Å": 0.3, "s_electrons_gained_in_r²SCAN": 0.1, "initial-state_shift_in_r²SCAN_eV": 0.2, "of_which_the_change_from_the_perfect_film_eV": 0.35, "shift_with_the_hole_eV": {"r²SCAN": -0.29, "LAK": -0.3, "HSE06": -0.33}}, {"line": "Ga 2p of atom 48", "is": "a metal with a share of the trapped electrons", "neighbours": "O at 1.87, 1.92 and 1.92 Å; nearest metal In at 2.72 Å", "from_the_defect_Å": 1.68, "in_the_perfect_film": "O at 1.83, 1.83, 1.87 and 1.94 Å; nearest metal In at 3.20 Å", "moved_from_there_Å": 0.22, "s_electrons_gained_in_r²SCAN": 0.1, "initial-state_shift_in_r²SCAN_eV": 0.14, "of_which_the_change_from_the_perfect_film_eV": 0.1, "shift_with_the_hole_eV": {"r²SCAN": -0.42, "LAK": -0.47, "HSE06": -0.44}}], "other_atoms_within_4_Å": {"columns": "the atom (and its neighbours), its distance from the defect in Å, its initial-state shift in r²SCAN, and the change in that from the perfect film, in eV", "rows": ["In 10 (5 O, was 6 O) 2.40 0.21 0.29", "O 120 (Ga3) 2.49 0.36 -0.10", "O 116 (In3Ga) 2.56 0.38 0.20", "O 144 (In3Ga) 2.80 0.58 -0.05", "O 118 (In3Ga) 2.83 0.12 -0.05", "O 176 (In2Ga) 2.92 0.23 0.19", "O 153 (In3) 2.97 -0.06 0.24", "In 12 (5 O) 3.01 0.31 0.26", "Ga 55 (5 O, was 4 O) 3.05 0.24 -0.16", "O 130 (In3Ga, was In2Ga) 3.21 -0.39 0.03", "In 4 (6 O) 3.22 -0.12 -0.12", "O 99 (InGa2) 3.35 0.40 -0.25", "O 174 (InGa2) 3.43 -0.04 -0.11", "O 141 (In3Ga) 3.91 0.07 0.10", "O 96 (In4) 3.95 0.02 -0.17"]}, "initial-state_shifts_in_r²SCAN_of_the_cell's_107_O": {"mean_change_from_the_perfect_film_of_the_12_within_4_Å_eV": 0.04, "greatest_eV": {"here": 0.95, "at_the_same_sites_in_the_perfect_film": 0.89}, "number_over_+0.8_eV": {"here": 3, "at_the_same_sites_in_the_perfect_film": 3}}, "mean_seconds_for_one_hole_on_16_vCPUs,_with_the_last_two_starting_from_r²SCAN's_orbitals": {"the start in PBEsol": 238, "r²SCAN": 336, "LAK": 602, "HSE06": 2527}, "run_times": ["r²SCAN ground state, with core levels and field gradients, in VASP, 2 runs (179 to 180 atoms): 583 to 745 s each on 16 vCPUs (AMD EPYC).", "single points with a core hole in r²SCAN, then LAK, then HSE06, in VASP, 3 runs (179 atoms): 2,803 to 4,562 s each on 16 vCPUs (AMD EPYC, Intel Xeon).", "LAK ground state, with core levels and field gradients, in VASP (179 atoms): 886 s on 16 vCPUs (Intel Xeon).", "HSE06 ground state, with core levels and field gradients, in VASP (179 atoms): 2,482 s on 16 vCPUs (Intel Xeon)."]}